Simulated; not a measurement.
{"formula": "RbPbIF2", "space_group": "Cmcm", "property": "refractive index and optical absorption", "method": {"name": "r²SCAN by independent particles, moved to HSE06's gap, without excitons, local fields, phonons or spin–orbit coupling", "program": "dft", "known_error": "In our tests on 54 crystals with direct gaps over 1.2 eV, it missed the refractive index measured below the gap by 3% on average, while Abbe numbers were about a quarter too high, and absorption near the edge was often only half the measured."}, "notes": ["If p, d or f levels of Pb and I form a band edge, spin–orbit coupling mixes them, which can brighten a weak or forbidden transition, though not one that parity forbids, and can shrink the spread between polarisations.", "The onsets share the error of HSE06's gap. In our tests on ten halides of Tl or Pb, HSE06 without spin–orbit coupling missed the measured gap by 0.3 eV on average, either way.", "In our tests on five halides of Tl or Pb, HSE06's gap with the coupling was 0.4 to 1.0 eV narrower than the measured one.", "Coordinates of k are in the reciprocal axes of the conventional cell.", "The remaining notes are on the crystal's structure and ground state.", "Without spin–orbit coupling, the gap in r²SCAN of a halide of Tl or Pb is typically about 10% too narrow.", "With spin–orbit coupling a gap in r²SCAN is usually too narrow, so it needn't be nearer the real one than the gap without."], "caution": "Some of these results are doubtful; see the notes after them.", "structure": {"cell": {"a": 6.468, "b": 13.641, "c": 6.054}, "sites": [["Rb", "4c", 0, 0.1015, 0.25], ["Pb", "4c", 0, 0.4087, 0.25], ["I", "4c", 0, 0.7539, 0.25], ["F", "8e", 0.2932, 0, 0]], "relaxed_in": "r²SCAN", "starting_structure": "a calculated one from the Open Quantum Materials Database"}, "values": {"refractive_index_at_long_wavelengths": 1.89, "electronic_permittivity": 3.56, "refractive_index_at_589_nm": 1.94, "refractive_index_at_589_nm_by_polarisation": {"along a": 1.96, "along b": 1.91, "along c": 1.96}, "birefringence_at_long_wavelengths": 0.043, "birefringence_at_589_nm": 0.049, "abbe_number": 21, "onset_of_direct_absorption_at_1_per_μm_eV": 4.43, "onset_above_band_gap_eV": 0.2, "onset_of_direct_absorption_at_10_per_μm_eV": 4.63, "direct_absorption_at_589_nm_per_μm": 0, "efficiency_of_an_ideal_solar_cell_0.5_μm_thick_by_direct_absorption_percent": 0.0}, "ground_state": {"method": "r²SCAN", "program": "dft", "energy_above_hull_meV_per_atom": 0, "magnetic_order": "none"}, "notes_on_the_results": {"notes": ["Every transition is moved up by 0.52 eV, which makes the least direct gap 4.33 eV, as in HSE06. The band gap in HSE06 is 4.23 eV, and without phonons nothing is absorbed between the two.", "The transition across r²SCAN's least direct gap, at the zone-boundary point k = (0, 1, 0), is forbidden or nearly so: its Kane energy 2|p|²/m is under 0.01 eV. The first transition at that point whose mean Kane energy is 1 eV or more lies 1.07 eV higher.", "Some polarisation reaches 1 per μm at 4.42 eV, and at 4.63 eV all of them do, a spread of 0.21 eV. By axis, it is first reached at 4.42 eV along a, 4.63 eV along b and 4.52 eV along c.", "Up to 11 eV, the mean ε₂, smoothed by 0.1 eV, has 5 peaks, of which the lowest in energy and the most prominent are 5.7 at 5.7 eV, 4.8 at 6.3 eV, 4.1 at 8.3 eV and 3.5 at 9.2 eV.", "Spin–orbit coupling, which is left out, narrows the least direct gap by 0.67 eV, and may move the onsets by as much."]}, "run_times": {"this_property": ["HSE06 single point with band energies (10 atoms, 3×3×3 k-mesh, bands at 7 k-points): 17 s on 16 vCPUs (Intel Xeon).", "r²SCAN single point with independent-particle optics (10 atoms, 64 k-points, 32-point k-mesh for the optics, 103 bands, k·p interpolation between the k-points): 54 s on 4 vCPUs (Intel Xeon).", "r²SCAN single point with independent-particle optics (10 atoms, 64 k-points, 1 k-point for the optics, 25 empty bands): 22 s on 4 vCPUs (Intel Xeon).", "Together these used 9.6 vCPU-minutes."]}}